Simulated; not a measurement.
{"formula": "BaGaSnH", "space_group": "P3m1", "property": "point defect", "of": {"defect": "Mg on Ga's site"}, "method": {"name": "r²SCAN supercell at one k-point, searched from several starting structures in PBEsol, corrected for its size, and set against HSE06's band edges", "program": "VASP 6.6.1, with our DFT code for the band edges and the permittivity, and pydefect 0.10.1 for the correction", "known_error": "Twenty-four acceptors' levels were 0.26 eV from measured ones on average, and mostly too deep; formation energies were 0.5 eV off for Schottky and Frenkel pairs, nearly all in halides, and a like calculation of neutral oxygen vacancies was 0.8 eV off."}, "notes": ["Charges from +3 to −1 were calculated, in a supercell of 48 atoms whose images lie 10.6 Å apart. There, at one mean-value k-point, away from Γ, VASP relaxed 18 defect structures with PBEsol, and then, with r²SCAN, the best at each charge that the defect held. A relaxation stops, often at its first step in the second functional, once it is predicted to gain under 4 meV more in the first or 8 meV in the second, and that gain is counted. One that runs out of steps may have up to 50 meV left. The size correction (after Kumagai and Oba) uses a static permittivity of 16 to 22 by axis. Across a direct gap of only 0.55 eV that permittivity may be too large, and so the correction too small.", "Only the nearest neighbours are listed, so longer bonds may be left out.", "The remaining notes are on the crystal's structure and ground state.", "With spin–orbit coupling a gap in r²SCAN is usually too narrow, so it needn't be nearer the real one than the gap without."], "caution": "Some of these results are doubtful; see the notes after them.", "structure": {"cell": {"a": 4.561, "c": 5.387}, "sites": [["Ba", "1a", 0, 0, 0], ["Ga", "1b", "1/3", "2/3", 0.4172], ["Sn", "1c", "2/3", "1/3", 0.5419], ["H", "1b", "1/3", "2/3", 0.0985]], "relaxed_in": "r²SCAN", "starting_structure": "a calculated one from the Materials Project"}, "values": {"host_band_gap_eV": 0.82, "stable_charges": [0, -1], "transition_levels": [{"charges": "0/-1", "above_valence_band_eV": 0.01, "below_conduction_band_eV": 0.81, "kind": "shallow acceptor"}], "formation_energy_with_fermi_level_at_valence_band_top_eV": {"+1": 1.21, "0": 0.71, "-1": 0.72}, "formation_energy_with_fermi_level_in_mid_gap_eV": 0.31, "growth_for_these_energies": {"chemical_potentials_from_elements_at_0_K_eV": {"Mg": -0.4, "Ga": -0.33}, "in_equilibrium_with": ["solid BaGaSn (structure by analogy)", "solid BaMgSn"]}}, "ground_state": {"method": "r²SCAN", "program": "our DFT code", "energy_above_hull_meV_per_atom": 0, "magnetic_order": "none"}, "notes_on_the_results": {"notes": ["Aligned by the mean electrostatic potential, HSE06's valence-band top lies 0.12 eV below r²SCAN's, and its conduction-band bottom 0.20 eV above r²SCAN's, whose gap is 0.50 eV with the supercell's settings. These values leave out spin–orbit coupling, which narrows the ground state's gap by 0.13 eV. Unless it is said below, a deep level stays put while those edges move, so its depth changes by that edge's shift.", "The level (0/−1) is shallow: no deeper state of its hole was found by a search that began in PBEsol, and a hydrogen-like model with a calculated band mass of 0.22 free-electron masses binds it by under 0.01 eV. No positive state was found to be stable in the gap (though the crossing (+1/−1) lies only 0.24 eV inside the valence band).", "At a charge of −1, it has 1 H at 1.89 Å and 3 Sn at 2.79 Å, where Ga had 1 H at 1.72 Å and 3 Sn at 2.72 Å.", "At a charge of +1 it or the atoms near it can rearrange, but the best such structure that was found misses being stable by 0.50 eV where it comes nearest: it has 2 H at 2.50 to 2.64 Å and 3 Sn at 2.74 Å, where Ga had 1 H at 1.72 Å and 3 Sn at 2.72 Å (of which 1 H is now 3.32 Å away), and lies 0.7 Å off the site, and one H atom has moved 4.6 Å towards the defect's site, and two H have formed a bond of 0.82 Å.", "By these energies the crystal can't form from H₂ at 1000 K and 1 bar (−0.71 eV for H), so the growth that needs the least of that gas is taken, whether or not it is the best.", "With the Fermi level at the valence-band top, the formation energy is 2.60 eV at a charge of +3 and 1.81 eV at +2. By these runs those charges are never stable, and in a larger cell the defect may not keep them.", "With the Fermi level less than 0.10 eV below the conduction-band bottom its energy is below zero, so it would form until it had pushed the Fermi level back.", "The remaining notes are on the crystal's structure and ground state.", "At its size, the gap in r²SCAN is typically 20 to 40% too narrow, by our tests, and can be under half the real one."]}, "run_times": {"this_property": ["Our DFT code, r²SCAN single point (4 atoms, 5×5×5 k-mesh): 6 s on 4 vCPUs (Intel Xeon).", "Our DFT code, HSE06 single point (4 atoms, 144 k-points): 18 s on 16 vCPUs (Intel Xeon).", "Our DFT code, r²SCAN single point with band energies (4 atoms, 243 k-points, bands at 4 k-points): 8 s on 4 vCPUs (Intel Xeon).", "Our DFT code, r²SCAN DFPT Γ-point phonons, permittivity and Born charges with their ground state (4 atoms, 448 k-points, 1,183-point k-mesh for the density and further k-points of its own for the field's response): 34 s on 16 vCPUs (AMD EPYC).", "pydefect, finite-size charge corrections, 20 runs: 2 to 4 s each on 4 vCPUs (Intel Xeon), summing to 48 s.", "Its runs, timed or not, include those on the perfect crystal, and any on an element, but not those behind its hull of competing phases."]}}